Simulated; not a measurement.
{"formula": "Mg3Rh2Ag3", "space_group": "P-62m", "property": "electric field gradients and quadrupole couplings", "method": {"name": "r²SCAN", "program": "dft", "known_error": "In our tests on 74 crystals, 83 quadrupole couplings of various elements lay typically 10% from the measured ones, and within 25% four times in five, though small ones can be far off."}, "notes": ["The gradients are for atoms at rest. Vzz is the tensor's principal value of largest size. A coupling is the size of eQVzz/h, for the isotope's tabulated quadrupole moment Q (Stone, IAEA, INDC(NDS)-0833, 2021)."], "caution": "Some of these results are doubtful; see the notes after them.", "structure": {"cell": {"a": 7.056, "c": 3.131}, "sites": [["Mg", "3f", 0.411, 0, 0], ["Rh", "2d", "1/3", "2/3", 0.5], ["Ag", "3g", 0.7704, 0, 0.5]], "relaxed_in": "r²SCAN", "starting_structure": "a calculated one from the Alexandria database"}, "values": {"sites": {"Mg": {"Vzz_1e21_V_per_m2": 1.77, "asymmetry": 0.11, "Vzz_axis": "at right angles to c", "isotope": "25Mg", "quadrupole_coupling_size_MHz": 8.52, "highest_NQR_line_MHz": 2.55}, "Rh": {"Vzz_1e21_V_per_m2": -4.47, "asymmetry": 0.0}, "Ag": {"Vzz_1e21_V_per_m2": 6.13, "asymmetry": 0.31}}}, "ground_state": {"method": "r²SCAN", "program": "dft", "energy_above_hull_meV_per_atom": 115, "magnetic_order": "none"}, "notes_on_the_results": {"notes": ["Among the atoms of Mg, Vzz lies along 3 different directions.", "At Rh and Ag, a coarser mesh of k-points may change the gradient by up to a quarter, or by 0.04 × 10²¹ V/m² where it is small."]}, "run_times": {"this_property": ["r²SCAN single point with electric field gradients (8 atoms, 3,744 k-points): 10 s on 16 vCPUs (AMD EPYC).", "r²SCAN single point with electric field gradients (8 atoms, 1,620 k-points): 48 s on 4 vCPUs (Intel Xeon).", "Together these used 5.9 vCPU-minutes."]}}